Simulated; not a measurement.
{"material": "amorphous Ti₆₀Ca₄₀", "nominal_atomic_percent": {"Ca": 40.0, "Ti": 60.0}, "how_its_cells_were_made": "The learned potential PET-MAD-S 1.6 cooled 6 melts of about 100 atoms (starting temperature 1600 to 1800 K) at 17 to 20 K/ps, with its pressure corrected to DFT's, to 45% of their starting temperature, and then to 300 K in a few ps. VASP, in r²SCAN at one k-point, without spin, then relaxed each glass's atoms and volume at 0 K. So fast a quench leaves more disorder than a real glass has, and the composition may really crystallise or unmix.", "caution": "Some of these results are doubtful; see the notes after them.", "cell": "Number 1 of 6. One cell's values scatter about the glass's.", "atoms_in_the_cell": {"Ca": 40, "Ti": 60}, "structure": {"method": "A learned potential's quench, relaxed in r²SCAN by VASP.", "cubic_cell_side_angstrom": 13.961, "positions_angstrom": {"Ca": [[0.66, 11.37, 12.01], [1.57, 3.04, 3.73], [4.64, 8.27, 6.49], [9.24, 3.1, 10.16], [11.28, 0.0, 10.06], [11.41, 5.44, 7.07], [4.01, 11.73, 7.16], [6.02, 6.17, 3.78], [1.44, 11.49, 4.8], [9.82, 12.08, 7.09], [1.25, 5.11, 12.56], [8.7, 4.06, 4.34], [10.31, 6.51, 10.67], [12.99, 3.52, 10.53], [13.39, 0.14, 6.33], [0.14, 7.55, 9.44], [11.82, 12.38, 13.36], [4.16, 4.18, 6.08], [10.04, 1.7, 6.66], [2.4, 8.44, 13.42], [8.46, 8.22, 6.22], [12.63, 8.42, 12.84], [3.5, 5.48, 9.52], [11.0, 12.46, 3.7], [6.87, 7.6, 9.7], [0.02, 13.8, 2.27], [2.91, 8.4, 3.08], [3.52, 4.9, 1.37], [7.29, 10.93, 9.16], [10.98, 10.17, 10.08], [13.73, 6.08, 1.9], [7.33, 4.7, 7.57], [10.64, 7.08, 3.36], [12.17, 9.38, 6.01], [3.67, 9.61, 10.2], [0.39, 11.44, 8.53], [13.14, 9.84, 2.15], [0.96, 3.13, 7.54], [12.24, 3.06, 3.98], [0.94, 6.61, 5.71]], "Ti": [[4.68, 1.34, 7.38], [8.86, 9.28, 12.65], [8.23, 5.73, 1.37], [7.0, 11.09, 5.34], [4.86, 1.92, 0.63], [4.4, 11.35, 3.27], [3.09, 1.94, 9.91], [7.02, 13.72, 13.43], [8.56, 2.11, 0.74], [4.53, 0.57, 12.24], [3.82, 11.61, 12.9], [6.55, 13.36, 7.01], [4.71, 9.93, 0.94], [8.76, 11.93, 12.33], [6.05, 11.9, 11.74], [9.41, 0.67, 12.66], [2.86, 13.22, 10.67], [1.97, 1.89, 0.81], [7.15, 10.91, 0.33], [8.07, 8.53, 1.39], [7.31, 1.42, 8.2], [11.68, 5.28, 13.4], [6.6, 3.51, 2.08], [11.25, 1.17, 1.13], [5.32, 0.04, 9.66], [7.73, 6.82, 12.79], [4.28, 3.42, 12.2], [6.58, 1.77, 5.33], [9.85, 10.42, 0.84], [10.12, 7.38, 0.25], [2.51, 11.48, 1.31], [8.94, 10.06, 3.52], [2.26, 13.57, 13.53], [0.61, 0.57, 10.1], [7.83, 13.79, 10.63], [1.93, 1.94, 12.09], [6.86, 2.23, 12.2], [6.27, 4.7, 13.63], [5.66, 2.82, 9.64], [13.26, 3.22, 0.51], [6.77, 0.84, 2.57], [13.68, 1.0, 13.03], [6.31, 9.34, 3.33], [7.16, 11.92, 2.78], [6.07, 9.14, 12.48], [10.59, 3.89, 1.42], [3.02, 0.61, 5.39], [5.48, 13.37, 4.55], [8.99, 4.33, 13.1], [4.89, 13.03, 1.06], [4.92, 6.66, 12.29], [5.8, 7.37, 0.72], [2.29, 0.22, 8.02], [3.11, 13.92, 2.85], [9.06, 13.32, 1.26], [11.19, 2.69, 12.98], [6.42, 4.75, 11.06], [4.56, 2.19, 3.47], [8.12, 13.53, 4.81], [9.47, 1.32, 3.15]]}}, "density": {"method": "The volume that VASP's r²SCAN gave after the learned potential's quench.", "known_error": "Against 31 measured amorphous metals it was 3% high on average, and its root-mean-square error in a change was 9%.", "g_per_cm3": 2.73}, "resistivity": {"method": "Calculated by the Kubo–Greenwood formula, in r²SCAN without spin, by our plane-wave PAW DFT code, at 500 eV on a shifted 3×3×3 mesh. The formula's delta function is broadened to a half-width of 0.1 eV at 1/e of its height. The conductivity is averaged over the axes. The structure is VASP's relaxed one, with no thermal motion, so the temperature enters only by the Fermi function. Spin–orbit coupling, localisation beyond the cell, and a real sample's impurities, voids and surfaces are left out.", "known_error": "It narrowly missed our bar on 93 measured amorphous metals with under 40% of Mn, Fe and Co. It was about 10% low on average, and the root-mean-square error of the logarithm was 26% (32% among films), against 53% for one constant. By a split made afterwards, the 71 that are based on transition metals give 21% against 28%, with 83% of clearly different pairs in the right order, where our bar is 85%. All ten that measure over 300 µΩ cm came out at 0.4 to 0.7 of that. Only one of the 93 held nitrogen, and none was a boride or phosphide of an early transition metal.", "at_300_k_microohm_cm": 215.0, "at_other_broadenings_microohm_cm": {"0.05 eV": 222.0, "0.2 eV": 204.0, "0.4 eV": 201.0}, "notes_on_the_results": {"cautions": ["The ten checked alloys that were calculated at over 200 µΩ cm came out at 0.5 to 1.4 of their measured values, and mostly too low."]}}, "density_of_states": {"method": "Our sums over the same levels, in r²SCAN without spin, by our plane-wave PAW DFT code, each broadened by exp(−x²/s²) with s = 0.15 eV, and counting both spins.", "known_error": "It wasn't checked against measurements. A measured Sommerfeld coefficient is larger than the bare one, by the electrons' coupling to vibrations and spins.", "at_the_fermi_level_per_ev_and_atom": 1.2}, "notes_on_the_results": {"caution": ["Some or all of this alloy's cells have partly unmixed, into domains about as wide as a cell. So the values can depend on the cell's size, and needn't be a uniform glass's."]}, "run_times": ["r²SCAN ground state and Kubo–Greenwood sums in our DFT code (100 atoms): 654 s on 16 vCPUs (AMD EPYC)."]}